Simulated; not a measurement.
{"formula": "Yb2Ru3RhSi4", "space_group": "P-4m2", "property": "magnetic ground state among collinear orders", "method": {"name": "r²SCAN", "program": "dft", "known_error": "On compounds of Ce, Yb and the actinides in our tests, it told rightly whether a magnet has a net moment or is an antiferromagnet in 29 of 41, and gave moments to 30 of 43 that have no magnetic order. Its competing phases and elements may have used any of our builds. Put on one zero, their energies agreed within 0.13 meV per atom in nine of ten, but about one magnetic run in fifty ended in another state."}, "notes": ["The moments are spins alone, and a site's is that within a sphere whose radius is about 0.4 of its atom's shortest bond.", "The values with spin–orbit coupling rest on a further run, with no atom moved and the spins started along c. All the others leave it out.", "r²SCAN binds trivalent Yb too weakly, by about 0.6 eV for each Yb atom beyond its usual error, and divalent YbCl₂ by 0.4, in our tests against measurement. It also puts Yb's filled 4f levels too high, which narrows the gap of a compound of divalent Yb or closes it."], "caution": "Some of these results are doubtful; see the notes after them.", "structure": {"cell": {"a": 4.13, "c": 9.647}, "sites": [["Yb", "2g", 0, 0.5, 0.2473], ["Ru", "1a", 0, 0, 0], ["Ru", "1b", 0.5, 0.5, 0], ["Ru", "1c", 0.5, 0.5, 0.5], ["Rh", "1d", 0, 0, 0.5], ["Si", "2g", 0, 0.5, 0.6205], ["Si", "2g", 0, 0.5, 0.8825]], "relaxed_in": "r²SCAN", "starting_structure": "a guess, made by putting other elements into another crystal's structure, and relaxing or resizing it with learned potentials"}, "values": {"magnetic_order": "ferromagnetic", "kind_of_order_is_decided_in_this_method": false, "net_moment_μB_per_formula_unit": 0.65, "magnetisation_T": 0.046, "site_moments_μB": {"Yb": 0.34}, "spin_polarisation_at_fermi_level_percent": -57, "with_spin_orbit": {"sizes_of_spin_moments_μB": {"Yb": 0.22}, "net_spin_moment_μB_per_formula_unit": 0.39}, "without_it_on_the_same_k_points": {"sizes_of_spin_moments_μB": {"Yb": 0.34}, "net_spin_moment_μB_per_formula_unit": 0.62}, "list_of_orders": [{"order": "spins opposed in all of the Yb–Yb pairs at 4.13 Å, half at 5.60 Å and half at 5.68 Å", "energy_meV_per_magnetic_atom": -0.5}, {"order": "spins opposed in none of the Yb–Yb pairs at 4.13 Å, all at 5.60 Å and all at 5.68 Å", "energy_meV_per_magnetic_atom": -0.5}, {"order": "parallel spins", "energy_meV_per_magnetic_atom": 0}, {"order": "spins opposed in half of the Yb–Yb pairs at 4.13 Å, half at 5.60 Å and half at 5.68 Å", "energy_meV_per_magnetic_atom": 0.3}]}, "ground_state": {"method": "r²SCAN", "program": "dft", "energy_above_hull_meV_per_atom": 3}, "notes_on_the_results": {"notes": ["By their coarse meshes of k-points, the list's energies can be several meV off.", "The polarisation is averaged over about 0.1 eV, and is negative since it favours the minority spin.", "The magnetic order is undecided, since the lowest states are too close to rank with confidence. One of them has opposed spins and no net moment, and the values are for another. DFT often gives a metal weak moments that the real one lacks, so this one's may not be real.", "This is the lowest state found from eight collinear starts. The list's distances and energies, per Yb, are from rougher runs with fewer k-points, on the structure relaxed from parallel spins. The differences below zero are too small for those runs to tell, and the lowest had no final run. The list leaves out further states, from +0.5 up.", "Spin–orbit coupling takes the ground state's density of states at the Fermi level from 1.12 to 1.38 per eV per atom. So large a change may come from a sharp peak, and is then unreliable."]}}